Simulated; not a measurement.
{"formula": "Y5Ni2Au", "space_group": "I4/mcm", "property": "magnetic moments under pressure", "method": {"name": "r²SCAN, from cells of slightly less and more volume with the shape and atoms relaxed, at 0 K", "program": "dft", "known_error": "In our tests of r²SCAN on three strongly magnetic metals, the net moment's fall with pressure was within 12% of the measured one in two of them, but three times too small in YFe₂, and in 29 crystals whose d ln m/d ln V was 1 or more, another meta-GGA found no magnetic order in half, and typically differed by a factor of two in the rest."}, "notes": ["The values leave out spin–orbit coupling."], "caution": "Some of these results are doubtful; see the notes after them.", "structure": {"cell": {"a": 7.603, "c": 13.032}, "sites": [["Y", "4c", 0, 0, 0], ["Y", "16l", 0.1632, 0.6632, 0.1384], ["Ni", "8h", 0.3752, 0.8752, 0], ["Au", "4a", 0, 0, 0.25]], "relaxed_in": "r²SCAN", "starting_structure": "a calculated one from the Alexandria database"}, "values": {"log_moment_slope_with_log_volume": 0.92, "hydrostatic_bulk_modulus_GPa": 67.2}, "ground_state": {"method": "r²SCAN", "program": "dft", "energy_above_hull_meV_per_atom": 29, "magnetic_order": "ferromagnetic", "kind_of_order_is_decided_in_this_method": false}, "notes_on_the_results": {"notes": ["With 2% less and more volume (steps of 0.02 in ln V), and the shape and atoms relaxed, in the same magnetic order, the pressure changes by +1.40 and −1.29 GPa, which is a bulk modulus of 67.2 GPa. Each 1% of volume changes a by 0.26% and c by 0.48%.", "The integral of the spin density's size, which is 0.16 μB per atom, changes by −2.17% when squeezed and by +1.52% when stretched, so d ln m/d ln V is 0.92. The net moment changes by +0.009 and −0.023 μB per formula unit.", "Its elastic constants didn't settle whether the structure is mechanically stable, and these results are for it with its symmetry kept.", "The remaining notes are on the crystal's structure and ground state.", "DFT often gives a metal weak moments that the real one lacks, so this one's may not be real."]}, "run_times": {"this_property": ["r²SCAN relaxation in a fixed cell, 5 runs (16 atoms, 245 k-points, spin-polarised): from 68 s to 2.8 min (both of those: 3 steps) on 16 vCPUs, summing to 8.6 min."]}}